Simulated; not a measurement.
{"formula": "MgGa4Al", "space_group": "C2/m", "property": "plasma frequency and Fermi velocity", "method": {"name": "r²SCAN", "program": "The DFT code and BoltzTraP2 26.3.1", "known_error": "In our tests on 28 metals, its plasma frequencies missed the measured ones by 13% in the median and were mostly too high, most of all in the magnets Fe and FeSn, at 1.7 and 2.6 times the measured."}, "notes": ["BoltzTraP2 interpolated the bands from 11776 irreducible k-points. The sums over the Fermi surface are at 300 K, without spin–orbit coupling. The plasma frequency is Drude's, unscreened. All electrons are taken to have one mean free path λ, which isn't calculated. Correlations that make electrons heavier are left out."], "caution": "The crystal's structure or ground state is in some doubt; see the notes after the results.", "values": {"plasma_frequency_eV": 9.29, "rms_fermi_velocity_1e5_m_per_s": 13.2, "resistivity_times_mean_free_path_1e-16_ohm_m2": 7.81, "lowest_plasma_frequency_eV": 8.17, "highest_plasma_frequency_eV": 10.59, "resistivity_times_mean_free_path_along_best_axis_1e-16_ohm_m2": 6.22, "resistivity_times_mean_free_path_along_worst_axis_1e-16_ohm_m2": 9.52}, "structure": {"cell": {"a": 10.783, "b": 3.902, "c": 6.052, "beta": 121.43}, "sites": [["Mg", "2a", 0, 0, 0], ["Ga", "4i", 0.3409, 0, 0.1264], ["Ga", "4i", 0.3469, 0, 0.5819], ["Al", "2c", 0, 0, 0.5]], "relaxed_in": "r²SCAN", "starting_structure": "a calculated one from the Alexandria database"}, "ground_state": {"method": "r²SCAN", "program": "dft", "energy_above_hull_meV_per_atom": 109, "magnetic_order": "none"}, "notes_on_the_results": {"notes": ["The plasma frequency is 10.59 eV at 14° from a, 8.95 along b and 8.17 at 14° from the normal to the ab plane, with a root mean square of 9.29. On their own k-mesh, these sums have 0.34 states per eV and atom at the Fermi level.", "The resistivity times λ is 6.22 × 10⁻¹⁶ Ω m² at 16° from a, 8.47 along b and 9.52 at 16° from the normal to the ab plane, with a harmonic mean of 7.81.", "The remaining notes are on the crystal's structure and ground state.", "The crystal's relaxation moved far from the starting structure."]}, "run_times": {"this_property": ["r²SCAN single point with band energies (6 atoms, 420 k-points, bands at 189 k-points): 11 s on 4 vCPUs (AMD EPYC).", "r²SCAN single point with band energies, 12 runs (6 atoms, 420 k-points): from 7 s (bands at 1,313 k-points) to 42 s (bands at 2,008 k-points) on 16 vCPUs, summing to 3.7 min.", "BoltzTraP2, band interpolation and Boltzmann transport, 3 runs (6 atoms, 5 bands): from 10 s (189 irreducible k-points) to 17 s (1,313 irreducible k-points) on 4 vCPUs (AMD EPYC), summing to 39 s.", "BoltzTraP2, band interpolation and Boltzmann transport, 2 runs (6 atoms, 5 bands): 59 s (4,016 irreducible k-points) and 6.9 min (11,776 irreducible k-points) on 32 vCPUs.", "Together these used 5.3 vCPU-hours."]}}